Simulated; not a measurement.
{"formula": "Ho4Ni13C4", "space_group": "Cmmm", "property": "optical response and colour of a metal", "method": {"name": "r²SCAN", "program": "our DFT code", "known_error": "In our tests on 21 metals, its reflectance near 633 nm missed the measured one by 4 percentage points in the median, but by 19 to 28 in copper, TiN and AuAl₂, and in an earlier test by 38 in VN."}, "notes": ["The spectrum is that of independent particles, without local fields or spin–orbit coupling. The free electrons' damping isn't calculated, but taken as 0.1 eV. The transitions between bands are smeared by 0.1 eV, and their lifetimes, which would smooth peaks and dips, are left out.", "A reflectance is a flat surface's at normal incidence, and the colour is that of its mirror reflection in daylight. They and ε are means over polarisations. The film is free-standing and has that mean ε, and the sunlight is AM1.5G. The sphere is far smaller than the wavelength, and a value for a range is a mean over photon energy.", "The 4f electrons of Ho are held in the core, so every transition from or to them is missing.", "The lowest plasmon is taken as the first energy at which ε₁ rises through zero with an ε₂ under 2, or under 5 if that zero is sharp. The strongest peak of energy loss can lie far higher. Over 8 eV ε₁ often grazes zero, so the plasmon can be many eV wide, and another zero could have counted. Its energy hasn't been tested against measurement.", "The remaining notes are on the crystal's structure and ground state.", "Ho is calculated as trivalent, with its 4f electrons held in the core, so their moment and levels are left out. Its PAW file is pslibrary's, regenerated with an added f projector that was set by agreement with VASP."], "structure": {"cell": {"a": 11.608, "b": 11.856, "c": 3.82}, "sites": [["Ho", "4g", 0.1524, 0, 0], ["Ho", "4i", 0, 0.3125, 0], ["Ni", "2c", 0.5, 0, 0.5], ["Ni", "4e", 0.25, 0.25, 0], ["Ni", "4g", 0.377, 0, 0], ["Ni", "8q", 0.1075, 0.1773, 0.5], ["Ni", "8q", 0.1823, 0.3919, 0.5], ["C", "4f", 0.25, 0.25, 0.5], ["C", "4j", 0, 0.0572, 0.5]], "relaxed_in": "r²SCAN", "starting_structure": "a calculated one from the Materials Project"}, "values": {"unscreened_plasma_energy_of_free_electrons_eV": 2.13, "least_unscreened_plasma_energy_over_polarisations_eV": 1.89, "polarisation_of_plasmon_and_onset": "along b", "lowest_plasmon_eV": 13.99, "interband_onset_eV": null, "reflectance_percent": {"450 nm": 49, "550 nm": 52, "633 nm": 54, "650 nm": 54}, "permittivity_at_633_nm": {"ε1": -0.97, "ε2": 20}, "interband_ε2": {"0.5 eV": 73, "0.75 eV": 48, "1 eV": 34, "1.25 eV": 27, "1.5 eV": 23, "2 eV": 19, "3 eV": 12, "5 eV": 7.3}, "plasmonic_quality_−ε1/ε2_at_633_nm": 0.05, "colour_CIELAB": {"L*": 77, "a*": 2, "b*": 3, "C*": 4}, "sunlight_absorbed_by_an_opaque_piece_percent": 44, "daylight_through_a_10_nm_film_percent": 27, "width_of_hyperbolic_range_eV": 0.0, "absorption_of_a_small_sphere_in_water_um2_per_um3": {"400 to 700 nm": 18, "700 to 1350 nm": 5.7}, "mean_interband_ε2_from_800_to_2500_nm": 38}, "ground_state": {"method": "r²SCAN", "program": "our DFT code", "energy_above_hull_meV_per_atom": 0, "magnetic_order_without_4f_moments": "none"}, "notes_on_the_results": {"notes": ["The free electrons' plasma energy is 2.13 eV (2.1 along a, 2.4 along b and 1.9 along c). The plasmon is given for light polarised along b, where the crystal conducts best. That polarisation's ε₁ first rises through zero at 0.99 eV, but with an ε₂ of 30 that is too damped to count as a plasmon. The lowest zero that is sharp, or has little loss, is the plasmon at 13.99 eV.", "For light polarised along b, the ε₂ of the transitions between bands is already over 1 at 0.3 eV, the lowest energy that is looked at, so no onset is given. A clear window, in which it stays under 1 just above the plasmon, is looked for only where the plasmon lies under 5 eV.", "At 633 nm, depending on the polarisation, it reflects 53% along a, 57% along b and 52% along c, a contrast of 5 points.", "The absorption of a small sphere of it in water has no strong, clear peak between 0.5 and 5 eV, but rises to 56 μm² per μm³ by 5 eV. The sphere's plasmon needs ε₁ near −3.5 and a small ε₂.", "From 5.40 eV to 6.60 eV, ε₁ is negative for one polarisation and positive for another, and that is the widest of several such stretches. But to count as hyperbolic it has to be larger in size than ε₂ in both, and no such range is 0.05 eV wide. Within that stretch it comes nearest at 6.00 eV, where ε is 0.55 + 6.5i along a, 0.73 + 7.0i along b and −0.60 + 5.4i along c."]}, "run_times": {"this_property": ["Our DFT code, r²SCAN single point with independent-particle optics (21 atoms, 224 k-points, 112-point k-mesh for the optics, 317 bands, k·p interpolation between the k-points): 92 s on 16 vCPUs (AMD EPYC)."]}}